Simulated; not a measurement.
{"formula": "Te2O5", "space_group": "P2_1", "property": "lattice thermal conductivity", "of": {"temperature_K": 600}, "method": {"name": "the phonons' Boltzmann equation with three-phonon, four-phonon and isotope scattering, and wave-like tunnelling between branches, on forces from r²SCAN", "program": "The DFT code, phono3py 4.13 and FourPhonon 1.3, with our own scripts for the force constants", "known_error": "In our test of r²SCAN near 300 K on 44 crystals that are bonded in three dimensions, it lay typically 13% above single crystals' measured values and 50% above polycrystals', and one in ten was off by a factor of 2."}, "notes": ["The conductivity is a mean over directions, for the perfect lattice as it is at 0 K, whether or not that survives to this temperature.", "The force constants were fitted to the forces in 142 randomly displaced supercells, with Born charges found by perturbation theory with r²SCAN.", "The strongest bonds set the cubic forces' share, which says little of a loosely held atom.", "The carriers' medians are weighted by the heat that each mode carries, and that of the free path needn't be the product of the other two. These medians follow whichever modes still carry the heat, so more scattering can raise them.", "The carriers' speed along a direction is only its part that way, and the figures that name no direction are of the mean.", "Branches are counted from the lowest at each wavevector.", "The phonons' mesh has 495 wavevectors, and a listed mode's share of the heat is that of all its equivalent wavevectors together. The modes nearest Γ also stand for the longer waves that the mesh misses, so their shares, and those of the lowest frequencies, depend on the mesh. The four-phonon rates are sampled at random, so the lifetime and share of a mode that is scattered mostly that way can be far off.", "Tunnelling between branches is in the conductivity, and is left out of the shares of the heat and of the medians. Tunnelling isn't calculated again for any figure in grains, with one isotope or without four-phonon scattering.", "The grains' walls are taken to scatter every phonon.", "Wavevectors q are in the reciprocal axes of the conventional cell.", "The values leave out spin–orbit coupling.", "The remaining notes are on the crystal's structure and ground state.", "The gap in r²SCAN is typically 20 to 30% too narrow, by our tests."], "values": {"conductivity_W_per_m_K": 3.0, "conductivity_by_axis_W_per_m_K": {"a": 3.3, "b": 4.1, "c": 1.8}, "principal_conductivities_W_per_m_K": [1.5, 3.4, 4.1], "isotopically_pure_conductivity_W_per_m_K": 3.0, "conductivity_in_100_nm_grains_W_per_m_K": 2.4, "lattice_thermal_diffusivity_mm2_per_s": 1.1, "isochoric_heat_capacity_MJ_per_m3_K": 2.66, "heat_carriers": {"median_free_path_nm": 18, "median_speed_km_per_s": 2.3, "median_lifetime_ps": 7.8, "percent_of_heat_capacity_that_carries_half_the_heat": 1.0}, "heat_carriers_along_the_best_direction": {"median_speed_km_per_s": 2.0, "median_lifetime_ps": 7.8, "percent_of_heat_capacity_that_carries_half_the_heat": 0.72}, "heat_carriers_along_the_worst_direction": {"median_speed_km_per_s": 1.4, "median_lifetime_ps": 8.5, "percent_of_heat_capacity_that_carries_half_the_heat": 0.4}, "frequency_below_which_heat_is_carried_cm-1": {"50%": 53, "90%": 168}, "percent_of_heat_by_frequency_cm-1": {"0 to 50": 47, "50 to 100": 30, "100 to 150": 11, "150 to 200": 4, "200 to 250": 2, "250 to 300": 1, "over 300": 5}, "percent_of_heat_by_branch": {"1": 24, "2": 29, "3": 20, "4": 6, "5": 4, "6": 4, "7 to 42": 12}, "modes_that_carry_the_most_heat": [{"branch": 3, "at": "q = (1/9, 0, 0)", "equivalent_wavevectors": 2, "frequency_cm-1": 38, "speed_km_per_s": 5.1, "lifetime_ps": 28, "percent_of_heat": 4.1}, {"branch": 2, "at": "q = (0, 1/11, 0)", "equivalent_wavevectors": 2, "frequency_cm-1": 29, "speed_km_per_s": 4.4, "lifetime_ps": 31, "percent_of_heat": 3.0}, {"branch": 2, "at": "q = (0, 1/11, 1/5)", "equivalent_wavevectors": 4, "frequency_cm-1": 32, "speed_km_per_s": 3.5, "lifetime_ps": 19, "percent_of_heat": 2.5}, {"branch": 2, "at": "q = (1/9, 1/11, 0)", "equivalent_wavevectors": 4, "frequency_cm-1": 26, "speed_km_per_s": 2.8, "lifetime_ps": 28, "percent_of_heat": 2.0}, {"branch": 1, "at": "q = (0, 1/11, 0)", "equivalent_wavevectors": 2, "frequency_cm-1": 15, "speed_km_per_s": 2.4, "lifetime_ps": 69, "percent_of_heat": 1.9}, {"branch": 3, "at": "q = (0, 1/11, 0)", "equivalent_wavevectors": 2, "frequency_cm-1": 30, "speed_km_per_s": 4.6, "lifetime_ps": 17, "percent_of_heat": 1.8}, {"branch": 1, "at": "q = (1/9, 1/11, 0)", "equivalent_wavevectors": 4, "frequency_cm-1": 20, "speed_km_per_s": 2.3, "lifetime_ps": 32, "percent_of_heat": 1.7}, {"branch": 2, "at": "q = (1/9, 0, 0)", "equivalent_wavevectors": 2, "frequency_cm-1": 27, "speed_km_per_s": 3.4, "lifetime_ps": 23, "percent_of_heat": 1.5}], "heat_capacity_weighted_anharmonic_linewidth_percent_of_frequency": 3.5, "cubic_forces_at_classical_thermal_displacements_percent_of_harmonic": 19, "four_phonon_percent_of_heat_carrying_phonons_scattering": 16, "tunnelling_percent_of_conductivity": 12}, "structure": {"cell": {"a": 5.411, "b": 4.73, "c": 8.029, "beta": 103.83}, "sites": [["Te", "2a", 0.1378, 0, 0.3785], ["Te", "2a", 0.2562, 0.3866, 0.0106], ["O", "2a", 0.0336, 0.6477, 0.0966], ["O", "2a", 0.1223, 0.3467, 0.4885], ["O", "2a", 0.1676, 0.5798, 0.7932], ["O", "2a", 0.333, 0.2078, 0.2238], ["O", "2a", 0.4692, 0.1464, 0.9085]], "relaxed_in": "r²SCAN", "starting_structure": "a measured one from the Crystallography Open Database"}, "ground_state": {"method": "r²SCAN", "program": "dft", "energy_above_hull_meV_per_atom": 0, "magnetic_order": "none"}, "notes_on_the_results": {"notes": ["The direction of the lowest principal value lies 8° from the normal to a and b.", "The conductivity would be 18% higher without four-phonon scattering, and 1% lower in the relaxation-time approximation.", "Our own correction for the longest sound waves, which phono3py's mesh samples poorly, gives 11% of the conductivity.", "A separate calculation of its harmonic spectrum, by frozen waves, found no imaginary mode at its own wavevectors."]}, "run_times": {"this_property": ["Drawing of randomly displaced supercells: 2 s on 4 vCPUs (AMD EPYC).", "r²SCAN single point, 88 runs: from 5 s (56 atoms, 6 k-points) to 14 s (70 atoms, 2×2×2 k-mesh) on 16 vCPUs (AMD EPYC), summing to 13 min.", "r²SCAN single point, 58 runs: from 11 s (56 atoms, 4 k-points) to 19 s (42 atoms, 9 k-points) on 4 vCPUs (AMD EPYC), summing to 13 min.", "r²SCAN DFPT permittivity and Born charges with their ground state (14 atoms, 80 k-points, 80-point k-mesh for the density and further k-points of its own for the field's response): 22 s on 16 vCPUs (Intel Xeon).", "phono3py and FourPhonon, phonon Boltzmann transport with three-phonon scattering and randomly sampled four-phonon processes, after a fit of force constants to given forces (14 atoms, 495 three-phonon q-points): 8.2 min on 16 vCPUs (AMD EPYC).", "Together these used 6.7 vCPU-hours."]}}